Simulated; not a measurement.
{"formula": "LuAlO3", "space_group": "Imma", "property": "large polarons", "method": {"name": "r²SCAN, by Fröhlich's model and Feynman's solution of it, from the band masses, the Born charges and the vibrations at Γ", "program": "dft", "known_error": "In our tests on six simple semiconductors and halides, the electrons' coupling lay within 20% of the value that follows from measurements in five (listed by Devreese, arXiv:cond-mat/0004497) and was half of it in CuCl (whose measured phonon we took from memory), and holes, edges of d or f bands and compounds of Pb, Bi or Po weren't tested."}, "notes": ["r²SCAN puts lutetium's filled 4f level too high, which may make the holes too heavy. In our tests on 66 wide-gap oxides of Lu, their conductivity mass in r²SCAN was typically 1.5 times that on HSE06's bands, and in 20 it was over twice that.", "Masses are in electron masses, at the polar phonons' energy from each band edge, and α is the Fröhlich coupling. The model leaves out short-range forces, which can trap a carrier whatever its α.", "Here k is in the reciprocal vectors of the cell that is given.", "The remaining notes are on the crystal's structure and ground state.", "The gap in r²SCAN is typically 20 to 30% too narrow, by our tests."], "caution": "The crystal's structure or ground state is in some doubt; see the notes after the results.", "structure": {"cell": {"a": 5.167, "b": 7.413, "c": 5.179}, "sites": [["Lu", "4e", 0, 0.25, 0.48], ["Al", "4a", 0, 0, 0], ["O", "4e", 0, 0.25, 0.8997], ["O", "8g", 0.25, 0.0557, 0.25]], "relaxed_in": "r²SCAN", "starting_structure": "a guess, made by putting other elements into another crystal's structure, and relaxing or resizing it with learned potentials"}, "values": {"electron_frohlich_coupling": 2.74, "electron_polaron_binding_meV": 184, "electron_polaron_mass_m_e": 1.3, "hole_frohlich_coupling": null, "hole_polaron_binding_meV": null, "hole_polaron_mass_m_e": null, "mean_longitudinal_polar_phonon_meV": 64}, "ground_state": {"method": "r²SCAN", "program": "dft", "energy_above_hull_meV_per_atom": 57, "magnetic_order": "none"}, "notes_on_the_results": {"notes": ["ε∞ is 3.90 and ε₀ is 29.1, and 1/ε∞ − 1/ε₀, as a mean over directions, is 0.214. The longitudinal polar modes that screen most lie between 22 and 99 meV. One mean stands for them only roughly.", "Electrons, at Γ: the conductivity mass is 0.70, and α uses ⟨√m⟩² = 0.71. Summed over the polar modes, α is 2.74, and with a mean phonon of 64 meV the length √(ħ/2mω) is 9.1 Å. The polaron is bound by 184 meV, and its mass is 1.3.", "Holes, at Γ: the conductivity mass is 1.5, and α uses ⟨√m⟩² = 2.2. Summed over the polar modes, α is 4.64, and with a mean phonon of 67 meV the length √(ħ/2mω) is 5.0 Å. The polaron is bound by 332 meV, and its mass is 62. With the band's anisotropy, the coupling is taken to add to the polaron's mass as α = 8.36 would in a round band. By direction and band, the masses run from about 0.48 to 8.8 or more, so one mass stands for them only roughly. The polaron's mass is unsure, since at so strong a coupling it rises steeply with any error in α, and the carrier may trap itself. None of these numbers for the holes counts as a value, since in r²SCAN another valley at a point near k = (0, 0.64, 0), or a flat stretch of the band, lies within 0.05 eV of their edge, and the model leaves that out.", "The remaining notes are on the crystal's structure and ground state.", "Another structure of this formula, one from the Materials Project in space group Pnma, lies 50 meV per atom below the crystal."]}, "run_times": {"this_property": ["r²SCAN DFPT Γ-point phonons, permittivity and Born charges with their ground state (10 atoms, 5×5×5 k-mesh, further k-points of its own for the field's response): 20 s on 16 vCPUs (Intel Xeon).", "r²SCAN single point with band energies, 4 runs (10 atoms, 5×5×5 k-mesh): from 8 s (bands at 8 k-points) to 14 s (bands at 56 k-points) on 4 vCPUs (Intel Xeon), summing to 39 s.", "Together these used 7.9 vCPU-minutes."]}}